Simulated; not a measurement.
{"formula": "La3Co4Sn13", "space_group": "Pm-3n", "property": "plasma frequency and Fermi velocity", "method": {"name": "r²SCAN", "program": "The DFT code and BoltzTraP2 26.3.1", "known_error": "In our tests on 28 metals, its plasma frequencies missed the measured ones by 13% in the median and were mostly too high, most of all in the magnets Fe and FeSn, at 1.7 and 2.6 times the measured."}, "notes": ["BoltzTraP2 interpolated the bands from 182 irreducible k-points. The sums over the Fermi surface are at 300 K, without spin–orbit coupling. The plasma frequency is Drude's, unscreened. All electrons are taken to have one mean free path λ, which isn't calculated. Correlations that make electrons heavier are left out.", "The remaining notes are on the crystal's structure and ground state.", "r²SCAN puts the magnetic metals Cr, Fe and Co too low in energy beside many of their compounds, so one that has been made can seem unstable, most of all where that element is among its competing phases. r²SCAN puts grey tin, the reference for Sn, about 0.1 eV per atom too far below white tin, the metal (against the real difference in Mehl et al., arXiv:2010.07168). So a metal's formation energy can be about 0.1 eV too high for each Sn atom, as our fit to measured intermetallics also finds, with a wide scatter. That changes its energy above the hull only where elemental Sn is a competing phase."], "values": {"plasma_frequency_eV": 1.84, "rms_fermi_velocity_1e5_m_per_s": 2.78, "resistivity_times_mean_free_path_1e-16_ohm_m2": 44.7}, "structure": {"cell": {"a": 9.64}, "sites": [["La", "6c", 0.25, 0, 0.5], ["Co", "8e", 0.25, 0.25, 0.25], ["Sn", "2a", 0, 0, 0], ["Sn", "24k", 0, 0.1578, 0.301]], "relaxed_in": "r²SCAN", "starting_structure": "a measured one from the Crystallography Open Database"}, "ground_state": {"method": "r²SCAN", "program": "dft", "energy_above_hull_meV_per_atom": 25, "magnetic_order": "none"}, "notes_on_the_results": {"notes": ["On their own k-mesh, these sums have 0.37 states per eV and atom at the Fermi level."]}, "run_times": {"this_property": ["r²SCAN single point with band energies, 9 runs (40 atoms, 54 k-points): from 19 s (bands at 10 k-points) to 5.2 min (bands at 320 k-points) on 16 vCPUs (AMD EPYC), summing to 24 min.", "BoltzTraP2, band interpolation and Boltzmann transport, 5 runs (40 atoms, 10 bands): from 2 s (10 irreducible k-points) to 5 s (182 irreducible k-points) on 4 vCPUs (AMD EPYC), summing to 14 s.", "Together these used 6.4 vCPU-hours."]}}